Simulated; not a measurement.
{"formula": "Li3Mg2NpS6", "space_group": "C2/m", "property": "orbital make-up of the electronic states", "method": {"name": "r²SCAN, with Löwdin's projections of the states", "program": "our DFT code", "known_error": "In our tests on 61 crystals, our DFT code and VASP agreed within 0.05 eV on a centre and 1 point on a share nine times in ten, but another choice of orbitals often changes a share by 10 to 60% of itself, and typically moves a centre by 0.1 eV, or by 0.3 for an early metal's d and 0.7 for a metal's p."}, "notes": ["Our DFT code projects the states on free atoms' orbitals, made orthogonal by Löwdin's method, and our own script averages over energy, so counts and shares are approximate.", "A shell's centre is the mean energy of the middle 80% of its filled states, over all its element's atoms, and its marks are the means around their 10% and 90% points. Its count includes its share of the bonds, so a formally empty shell has one too.", "Energies are from the valence-band top, and states are counted down to −12 eV, or −17 for Np 6d and S 3p. A shell may have gaps between its marks, so its centre is a mean and needn't be a level. Weight in a distant band can pull a mark far out, and the centre too.", "In reality the 5f states of Np are much changed by spin–orbit coupling and by correlation, which are left out, so their figures are only a rough guide.", "The shares of the highest filled and the lowest empty state are means over any states that are degenerate with them. Those within 0.3 eV can differ, since a flatter band nearby can outweigh that state.", "The rest of the states lies in shells that aren't named, such as most elements' outer s, or in no orbital, as between the atoms. Most metals' empty p shells aren't projected on, so their neighbours' counts and shares take in part of that weight.", "The d shell of Np is wide enough to take in part of the neighbours' states, so its weight in the filled states can be too high.", "The remaining notes are on the crystal's structure and ground state.", "A partly filled 5f shell has several states in r²SCAN, and a calculation can end in one that is up to 0.1 eV per atom above the lowest, with another gap and another ranking of the magnetic orders.", "The ground state's moments on neptunium are the spins alone, without the orbital moments that spin–orbit coupling brings. The real moments on neptunium, and their order, may be quite different, or they may vanish.", "r²SCAN puts the filled 5f levels of neptunium too high and the empty ones too low, so the real gap may be much wider than r²SCAN's.", "r²SCAN can choose the wrong magnetic order, or give one to a crystal that really has none."], "values": {"filled_shells": {"Np 6d": {"electrons_per_atom": 2.7, "centre_eV": null, "lower_mark_eV": null, "upper_mark_eV": -1.7}, "Np 5f": {"electrons_per_atom": 3.9, "centre_eV": -1.01, "lower_mark_eV": -2.2, "upper_mark_eV": -0.1}, "S 3p": {"electrons_per_atom": 4.9, "centre_eV": -2.08, "lower_mark_eV": -3.7, "upper_mark_eV": -0.8}}, "shares_within_0.3_eV_of_the_valence_band_top_percent": {"Np 5f": 68, "S 3p": 29, "the rest": 2}, "shares_within_0.3_eV_of_the_conduction_band_bottom_percent": {"Np 5f": 62, "S 3p": 34, "the rest": 4}, "shares_of_the_highest_filled_state_percent": {"Np 5f": 68, "S 3p": 30, "the rest": 2}, "shares_of_the_lowest_empty_state_percent": {"Np 5f": 64, "S 3p": 30, "the rest": 6}}, "structure": {"cell": {"a": 6.436, "b": 11.15, "c": 6.501, "beta": 109.23}, "sites": [["Li", "2a", 0, 0, 0], ["Li", "4g", 0, 0.3352, 0], ["Mg", "4h", 0, 0.167, 0.5], ["Np", "2d", 0, 0.5, 0.5], ["S", "4i", 0.248, 0, 0.7419], ["S", "8j", 0.2471, 0.3337, 0.7439]], "relaxed_in": "r²SCAN", "starting_structure": "a calculated one from the Alexandria database"}, "ground_state": {"method": "r²SCAN", "program": "our DFT code", "energy_above_hull_meV_per_atom": 22, "magnetic_order": "antiferromagnetic"}, "notes_on_the_results": {"notes": ["Part of Np 6d lies far down, among the s bands, which pull its lower mark down to −12.0 eV, and can pull its centre too, which comes out at −4.76 eV, so neither is given as a value."]}, "run_times": {"this_property": ["Our DFT code, r²SCAN single point with density of states (24 atoms, 80 k-points, 441-point k-mesh for the density of states, spin-polarised): 38 s on 16 vCPUs (AMD EPYC)."]}}